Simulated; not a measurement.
{"formula": "Hf5GaSn3", "space_group": "P6_3/mcm", "property": "Raman spectrum", "method": {"name": "harmonic modes at Γ, from force constants by perturbation theory in r²SCAN", "program": "The DFT code, with our own scripts for the modes and their symmetries", "known_error": "In our tests on 8 metals, half of 23 measured Raman lines were met within 2.1%, but three were 13 to 15% off."}, "notes": ["The lines' areas aren't calculated.", "The k-points can move a metal's low modes far: in our tests a denser mesh raised one by half in one metal, and made a large imaginary one real in another.", "The values leave out spin–orbit coupling."], "caution": "Some of these results are doubtful; see the notes after them.", "structure": {"cell": {"a": 8.598, "c": 5.807}, "sites": [["Hf", "4d", "1/3", "2/3", 0], ["Hf", "6g", 0.2656, 0, 0.25], ["Ga", "2b", 0, 0, 0], ["Sn", "6g", 0.6101, 0, 0.25]], "relaxed_in": "r²SCAN", "starting_structure": "a calculated one from the Materials Project"}, "values": {"lines_allowed_by_symmetry": 10, "strongest_line_cm-1": null, "strongest_line_percent_of_area": null, "strongest_line_efficiency_1e-9_per_cm_per_sr": null, "total_efficiency_1e-9_per_cm_per_sr": null, "lines": [{"frequency_cm-1": 70, "symmetry": "E1g", "kinetic_energy_and_motion": "Hf 63%, Sn 37%"}, {"frequency_cm-1": 76, "symmetry": "E2g", "kinetic_energy_and_motion": "Hf 73%, Sn 27%"}, {"frequency_cm-1": 102, "symmetry": "E2g", "kinetic_energy_and_motion": "Hf 87%"}, {"frequency_cm-1": 117, "symmetry": "E1g", "kinetic_energy_and_motion": "Hf 100%"}, {"frequency_cm-1": 118, "symmetry": "A1g", "kinetic_energy_and_motion": "Hf 65%, Sn 35%"}, {"frequency_cm-1": 132, "symmetry": "E2g", "kinetic_energy_and_motion": "Hf 95%"}, {"frequency_cm-1": 158, "symmetry": "E1g", "kinetic_energy_and_motion": "Sn 63%, Hf 37%"}, {"frequency_cm-1": 164, "symmetry": "E2g", "kinetic_energy_and_motion": "Sn 85%"}, {"frequency_cm-1": 175, "symmetry": "A1g", "kinetic_energy_and_motion": "Sn 65%, Hf 35%"}, {"frequency_cm-1": 176, "symmetry": "E2g", "kinetic_energy_and_motion": "Sn 70%, Hf 30%"}], "optical_modes_by_where_symmetry_allows_them": {"Raman": "2A1g + 3E1g + 5E2g", "infrared": "3A2u + 5E1u", "neither Raman nor infrared": "3A2g + B1g + 4B1u + 2B2g + 2B2u + 4E2u"}}, "ground_state": {"method": "r²SCAN", "program": "dft", "energy_above_hull_meV_per_atom": 0, "magnetic_order": "none"}, "notes_on_the_results": {"notes": ["In r²SCAN the crystal has no gap, so any laser would be in resonance.", "A separate calculation of its harmonic spectrum, by frozen waves, found no imaginary mode at its own wavevectors."]}, "run_times": {"this_property": ["r²SCAN DFPT Γ-point phonons with their ground state (18 atoms, 324 k-points): 78 min on 16 vCPUs (AMD EPYC)."]}}